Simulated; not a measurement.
{"formula": "K3Tl3ZrO8", "space_group": "R-3m", "property": "relaxed structure and formation energy", "method": {"name": "r²SCAN", "program": "our DFT code", "known_error": "On oxides and halides in our tests, it missed measured formation enthalpies by 0.07 eV per atom and volumes by 1% on average. Its competing phases and elements may have used any of our builds. Put on one zero, their energies agreed within 0.13 meV per atom in nine of ten, but about one magnetic run in fifty ended in another state."}, "notes": ["A learned potential took the relaxation's first steps, and DFT finished it. No distortion of lower symmetry was looked for, except any that an order of spins or orbitals brings, so the crystal may be unstable against one.", "The values with spin–orbit coupling rest on a further run, with no atom moved. All the others leave it out. In our tests on six compounds, our DFT code and VASP differed by 0.01 eV per atom on average in the coupling's effect on the formation energy.", "The hull is built from a list of measured and predicted phases of these elements, in the same method. Most of those were relaxed by a learned potential and then loosely by DFT, which in a few left the potential's cell as it was.", "In our tests the cohesive energies of 22 transition metals missed by 0.4 eV per atom on average, and a compound carries its elements' errors in proportion.", "Without spin–orbit coupling, which lowers free atoms of Tl, Pb, Bi and Po, the cohesive energy is too high.", "A label such as O1 counts that element's sites, in the structure's order.", "The formation energy is relative to bcc K, hcp Tl, ω-Zr (lower in r²SCAN than its usual form) and O₂ molecules.", "Our list of phases has no other structure of this formula, so none was compared.", "The gap in r²SCAN is typically 20 to 30% too narrow, by our tests."], "structure": {"cell": {"a": 6.751, "c": 18.828}, "sites": [["K", "9d", 0.5, 0, 0.5], ["Tl", "9e", 0.5, 0, 0], ["Zr", "3a", 0, 0, 0], ["O", "6c", 0, 0, 0.2717], ["O", "18h", 0.1533, 0.8467, 0.0612]], "relaxed_in": "r²SCAN", "before_relaxation": {"source": "a calculated one from the Alexandria database", "space_group": "R-3m", "cell": {"a": 6.848, "c": 19.082}, "sites": [["K", "9d", 0.5, 0, 0.5], ["Tl", "9e", 0.5, 0, 0], ["Zr", "3a", 0, 0, 0], ["O", "6c", 0, 0, 0.2715], ["O", "18h", 0.1529, 0.8471, 0.0614]]}}, "values": {"formation_energy_eV_per_atom": -1.634, "energy_above_hull_meV_per_atom": 60, "cohesive_energy_eV_per_atom": 4.11, "band_gap_eV": 1.36, "gap_is_direct": false, "least_direct_gap_eV": 1.47, "density_g_per_cm3": 6.37, "volume_Å3_per_atom": 16.51, "magnetic_order": "none", "formation_energy_with_spin_orbit_eV_per_atom": -1.614, "band_gap_with_spin_orbit_eV": 1.35, "least_direct_gap_with_spin_orbit_eV": 1.47, "dimensions_of_bonding": 3, "is_polar": false, "nearest_neighbours_Å": {"Zr–O": 2.13, "Tl–O": 2.27, "K–O": 2.73}, "neighbours": {"K": "6 O (4 at 2.73 and 2 at 2.78 Å)", "Tl": "6 O (2 at 2.27 and 4 at 2.34 Å) [TlO₆ octahedron, angles 77 to 103°]", "Zr": "6 O at 2.13 Å [ZrO₆ octahedron, angles 87 to 93°]", "O1": "3 Tl at 2.27 Å and 3 K at 2.78 Å", "O2": "1 Zr at 2.13 Å, 2 Tl at 2.34 Å and 2 K at 2.73 Å"}, "shortest_distances_of_other_pairs_Å": {"K–K": 3.38, "Tl–Tl": 3.38, "Tl–Zr": 3.38, "K–Tl": 3.69, "K–Zr": 3.69}, "lowest_mixture_of_other_formulas": [{"formula": "KTlO2", "space_group": "R-3m", "share_of_atoms": 0.8, "formation_energy_eV_per_atom": -1.182, "structure_is_from": "the Materials Project"}, {"formula": "ZrO2", "space_group": "P2_1/c", "share_of_atoms": 0.2, "formation_energy_eV_per_atom": -3.742, "structure_is_from": "the Materials Project"}], "energy_above_that_mixture_meV_per_atom": 60}, "notes_on_the_results": {"notes": ["Through its 6 O, Tl shares edges with 4 Tl and 2 Zr. Through its 6 O, Zr shares edges with 6 Tl. That count leaves out K.", "No moments survive from a start with parallel spins.", "The band gap is indirect, from the zone-boundary point k = (0, 0, 1.5) to Γ. The least direct gap lies at Γ. Here k is in the reciprocal axes of the conventional cell."]}, "run_times": {"relaxation_and_ground_state": ["The learned potential PET-MAD, first guess at the structure, which DFT may not use (15 atoms): 14 s on 4 vCPUs (AMD EPYC).", "Our DFT code, r²SCAN single point, 3 runs (15 atoms): from 6 s (3×3×3 k-mesh) to 16 s (196 k-points) on 4 vCPUs (Intel Xeon), summing to 34 s.", "Our DFT code, r²SCAN relaxation (15 atoms, 50 k-points, 4 steps): 10 s on 4 vCPUs (Intel Xeon).", "Our DFT code, r²SCAN single point with band energies, 2 runs (15 atoms, 50 k-points): 6 s (bands at 6 k-points) and 31 s (bands at 32 k-points) on 4 vCPUs (Intel Xeon).", "Our DFT code, r²SCAN+SOC single point with band energies (15 atoms, 3×3×3 k-mesh, bands at 10 k-points): 7 s on 16 vCPUs (Intel Xeon).", "Together these used 8.2 vCPU-minutes."]}}